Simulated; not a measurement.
{"title": "Diffusion of Mo through W, by vacancies", "series": ["Guests in W, on the host's site", "Mo in elemental metals, on the host's site"], "method": "Plane-wave PAW DFT in our DFT code, in a neutral periodic cell of the ideal crystal, of fixed size, at 0 K, with no zero-point energy or spin–orbit coupling. The learned potential PET-OMat-S 1.0 proposed starting structures, and gives none of the values. r²SCAN relaxed them with quicker settings: a 2×2×2 k-mesh, a smearing of 0.2 eV, coarser grids, larger cores for a host's late metals, and plane waves that fade out around 390 eV. r²SCAN's energies are single points at those structures, on a 5×5×5 mesh (interpolated from a coarser one) with that cutoff at 450 eV and a search for lower electronic and magnetic states, and are extrapolated from a smearing of 0.1 eV to none. PBEsol, RPBE and optB86b-vdW gave single points on the coarse mesh, with spin only where r²SCAN has moments and with those structures stretched to each one's own lattice, and take r²SCAN's correction for the mesh.", "search": "The potential found 7 forms and tried 23 paths between them. r²SCAN then made 5 relaxations, screened the saddles that could matter by single points, and made 3 climbing-image elastic bands, from bent starts. No saddle's vibrations were calculated. The search allows one vacancy, within 5.0 Å of the guest, and at most one host atom on a wrong site, so it leaves out clusters of vacancies. This is diffusion through the perfect lattice, while in a real film grain boundaries are often much faster.", "definitions": "The migration barrier is the highest saddle of the lowest path found on which the guest can travel without end, over the defect's lowest form. The pair has to travel as a whole, so the vacancy must also get round the guest, or leave it and come back. A binding energy is positive where the two attract. The activation energies are the highest saddle over the lone guest on its site, with and without the cost of making the vacancy, and hold at low temperature while few guests are paired. But where a vacancy costs less than the binding energy, most guests on these sites are paired in equilibrium, so the one with equilibrium vacancies counts from the pair, and equals the migration barrier. Clusters aren't allowed for. A guest that prefers another sort of site has to pay that difference too. A removed host atom joins the host. A relaxation volume is by how much the defect would swell a free crystal, and directions are on the conventional cell's three axes.", "known_errors": "Against measurements, the main method's activation energies were 7% off on average (0.23 eV, and at worst 32% too low, for Pt in Pt) for self-diffusion in 9 metals, and 6% off on average (0.22 eV, and at worst 17% too high, for Al in Zr) for 14 solutes in Ni, W, Ti and Zr. Differences between guests in one host were off by 0.28 eV, which is 74% of their mean size, and 10 of the 11 over 0.3 eV had the right sign. That misses our mark for the differences. The barrier wasn't checked apart from the other terms. In tests, a final mesh 1.6 times as dense moved 9 barriers by 0.01 eV on average (0.4% of their size, and 0.03 eV at most), and 21 vacancies' formation energies by 0.03 eV on average (1.4% of their size, and 0.13 eV at most). Cells of twice the size moved 14 barriers by 0.09 eV on average (3.0% of their size, and 0.39 eV at most), and 12 vacancies' formation energies by 0.07 eV on average (2.3% of their size, and 0.29 eV at most). VASP in our DFT code's place moved 7 barriers by 0.01 eV on average (0.3% of their size, and 0.02 eV at most), and 4 vacancies' formation energies by 0.01 eV on average (0.3% of their size, and 0.02 eV at most). The search can miss a lower path or form. Of 53 routes that a test searched again, twice as hard and with other potentials, 4 ended with a saddle or a resting form over 0.1 eV lower, and 2 with one that much higher, by up to 23% of the barrier. Binding energies are less sure in proportion. The denser mesh moved 7 of them by 0.03 eV on average (9% of their size, and 0.06 eV at most), and the larger cells moved 10 by 0.04 eV (10%, and 0.14 eV at most).", "host": {"name": "W", "structure": "body-centred cubic", "space_group": "Im-3m (229)", "r²SCAN lattice constants, Å": [3.169, 3.169, 3.169], "r²SCAN bulk modulus, GPa": 319, "supercell": "108 sites, at least 13.44 Å from their images"}, "values": {"migration barrier, eV": {"r²SCAN": 1.87, "PBEsol": 1.74, "RPBE": 1.65, "optB86b-vdW": 1.71}, "vacancy's formation energy, eV": {"r²SCAN": 3.61, "PBEsol": 3.42, "RPBE": 3.24, "optB86b-vdW": 3.28}, "activation energy with equilibrium vacancies, eV": {"r²SCAN": 5.46, "PBEsol": 5.14, "RPBE": 4.88, "optB86b-vdW": 4.96}, "binding energy of the lowest pair, eV": {"r²SCAN": 0.02, "PBEsol": 0.02, "RPBE": 0.02, "optB86b-vdW": 0.02}, "activation energy at a fixed concentration of vacancies, eV": {"r²SCAN": 1.85, "PBEsol": 1.72, "RPBE": 1.64, "optB86b-vdW": 1.69}, "r²SCAN binding energy of a pair 4.48 Å apart, eV": -0.01, "the path's highest hop that moves the guest": {"in which": "the guest moves 2.71 Å", "its top over the lowest pair, eV": {"r²SCAN": 1.65, "PBEsol": 1.56, "RPBE": 1.47, "optB86b-vdW": 1.53}}, "directions": "That barrier is for travel in all three dimensions.", "agreement": "r²SCAN, PBEsol, RPBE and optB86b-vdW put the migration barrier from 1.65 to 1.87 eV, a spread of 12% of r²SCAN's value."}, "rates": {"about": "Each is log₁₀ of a rate in s⁻¹, as ν exp(−E/kT) with that functional's energy. ν is 2.6 THz, the frequency in a sine-shaped well of the limiting hop's r²SCAN height, length and mass. That leaves out the entropy and the number of equivalent hops, which can add two or more decades, and an error of 0.1 eV is 0.75 decades at 400 °C.", "one pair's passages over the highest saddle": {"100 °C": {"r²SCAN": -12.8, "PBEsol": -11.2, "RPBE": -9.9, "optB86b-vdW": -10.7}, "400 °C": {"r²SCAN": -1.6, "PBEsol": -0.7, "RPBE": 0.0, "optB86b-vdW": -0.4}, "800 °C": {"r²SCAN": 3.6, "PBEsol": 4.2, "RPBE": 4.6, "optB86b-vdW": 4.4}}, "one guest atom's, with equilibrium vacancies": {"100 °C": {"r²SCAN": -61.3, "PBEsol": -57.0, "RPBE": -53.5, "optB86b-vdW": -54.6}, "400 °C": {"r²SCAN": -28.4, "PBEsol": -26.1, "RPBE": -24.1, "optB86b-vdW": -24.8}, "800 °C": {"r²SCAN": -13.2, "PBEsol": -11.7, "RPBE": -10.5, "optB86b-vdW": -10.9}}}, "the lowest form, in r²SCAN": {"form": "The guest is on a site of W, 0.02 Å from its centre. Empty site: W (2.7 Å from the guest).", "guest's nearest atoms' distances, Å": {"W": [2.72, 2.72, 2.72, 2.74, 2.74, 2.74, 2.74, 3.14, 3.15, 3.15, 3.18, 3.18, 3.19]}, "guest's Bader charge, e": 0.22, "guest's Bader volume, Å³": 15.7, "guest's moment, μB": 0.0, "relaxation volume, Å³": -5.2, "atoms around the guest (x y z from it, Å)": "W -1.57 1.57 -1.57; W -1.57 -1.57 1.57; W 1.57 -1.57 -1.57; W -1.57 1.59 1.59; W 1.59 1.58 1.58; W 1.59 -1.57 1.59; W 1.59 1.59 -1.57; W -3.14 0.00 0.00; W 0.00 -3.15 0.00; W 0.00 0.00 -3.15; W 0.01 3.18 0.01; W 0.01 0.01 3.18; W 3.18 0.01 0.01"}, "the highest saddle, in r²SCAN": {"on a hop in which": "an atom of W moves 2.7 Å", "that atom's nearest atoms' distances, Å": {"W": [2.67, 2.67, 2.67, 2.68, 2.68, 2.68, 3.32, 3.33], "Mo": [3.33]}, "guest's nearest atoms' distances, Å": {"W": [2.71, 2.72, 2.72, 2.75, 2.76, 2.76, 2.77, 3.15, 3.16, 3.17, 3.19, 3.2, 3.2, 3.33]}, "guest's Bader charge, e": 0.21, "guest's Bader volume, Å³": 15.4, "guest's moment, μB": 0.0, "relaxation volume, Å³": -4.6, "atoms around the guest (x y z from it, Å)": "W -1.54 -1.62 -1.54; W 1.59 1.57 -1.55; W -1.55 1.57 1.59; W -1.55 -1.60 1.62; W 1.62 -1.60 -1.55; W 1.61 1.57 1.61; W 1.61 -1.59 1.61; W 0.02 3.15 0.02; W -3.16 -0.03 0.08; W 0.08 -0.04 -3.16; W 0.03 -3.19 0.03; W 0.03 -0.01 3.20; W 3.20 -0.01 0.03; W -2.27 0.85 -2.28"}, "path": {"about": "Energies here are r²SCAN's with the quicker settings, over form A, which is the lowest with the final ones. These hops can be repeated without end, and each round advances the guest by 0.91 Å along [1 -1 1] on average.", "forms": {"A": {"energy, eV": 0.0, "form": "The guest is on a site of W, 0.02 Å from its centre. Empty site: W (2.7 Å from the guest)."}, "B": {"energy, eV": 0.03, "form": "The guest is on a site of W, 0.01 Å from its centre. Empty site: W (4.5 Å from the guest)."}}, "hops": [{"from": "A", "to": "B", "in which": "an atom of W moves 2.7 Å", "top, eV": 1.83}, {"from": "B", "to": "A", "in which": "an atom of W moves 2.7 Å", "top, eV": 1.83}, {"from": "A", "to": "A", "in which": "the guest moves 2.71 Å", "top, eV": 1.6}]}, "run_times": ["r²SCAN relaxation of the perfect supercell, in our DFT code (108 atoms): 88 s on 16 vCPUs (AMD EPYC).", "r²SCAN single points at the full cutoff, on the fine mesh with a search for lower electronic states, and on the coarse mesh, in our DFT code, 3 runs (107 to 108 atoms): 497 to 808 s each on 32 vCPUs (AMD EPYC, Intel Xeon).", "single points in PBEsol, RPBE, optB86b-vdW, in our DFT code, 4 runs (107 to 108 atoms): 181 to 1,742 s each on 8 vCPUs (AMD EPYC, Intel Xeon).", "relaxations of a reference crystal or molecule in each functional, in our DFT code, 4 runs (1 atoms): 5 to 10 s each on 8 vCPUs (AMD EPYC).", "a search for forms and paths with the learned potential PET-OMat-S 1.0, which only proposes structures (107 atoms): 301 s on 8 vCPUs (AMD EPYC).", "a stretch of the search for the lowest path, which is many r²SCAN relaxations and elastic bands, in our DFT code, 2 runs (107 atoms): 3 to 3,439 s each on 16 vCPUs (AMD EPYC, Intel Xeon).", "r²SCAN single points at the full cutoff, on the fine mesh with a search for lower electronic states, and on the coarse mesh, in our DFT code, 5 runs (107 to 108 atoms): 911 to 1,510 s each on 16 vCPUs (AMD EPYC).", "a search for single sites' forms with the learned potential PET-OMat-S 1.0, which only proposes structures, 2 runs (107 to 108 atoms): 55 to 94 s each on 4 vCPUs (AMD EPYC).", "r²SCAN relaxations of one site, in our DFT code, 2 runs (107 to 108 atoms): 191 to 447 s each on 8 vCPUs (AMD EPYC)."]}